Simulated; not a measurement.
{"formula": "AgPdF6", "space_group": "Cc", "property": "magnetic ordering temperature, exchange couplings and magnons", "method": {"name": "r²SCAN fit to collinear orders' energies, with a classical Monte Carlo", "program": "The DFT code and UppASD 6.0.2", "known_error": "Our tests had too few crystals with such spins to give its error."}, "notes": ["The couplings are from the energies of collinear orders, with the relaxed crystal held. 15 runs were made, in cells of up to 64 atoms. The k-meshes have 24 to 54 points.", "The Curie–Weiss temperature is much rougher than an ordering temperature, and can have the wrong sign where couplings compete.", "A coupling's neighbours are the number of such pairs that an atom of its first site has, on average.", "With the same couplings, quantum spins S would have mean-field and Curie–Weiss temperatures (S + 1)/S times as large as these classical ones.", "The remaining notes are on the crystal's structure and ground state.", "r²SCAN can choose the wrong magnetic order, or give one to a crystal that really has none."], "caution": "The crystal's structure or ground state is in some doubt; see the notes after the results.", "values": {"curie_temperature_K": 24, "mean_field_temperature_K": 31, "curie_weiss_temperature_K": 31, "model_keeps_the_order": true, "magnon_bandwidth_meV": 25, "spin_wave_stiffness_meV_Å2": 79, "exchange_stiffness_pJ_per_m": 0.3, "mean_spins_with_what_they_induce_μB": {"Ag": 1.0}, "chief_couplings": [{"pair": "Ag–Ag", "distance_Å": 4.99, "neighbours": 2, "J_meV": 0.72}, {"pair": "Ag–Ag", "distance_Å": 4.99, "neighbours": 2, "J_meV": 0.61}, {"pair": "Ag–Ag", "distance_Å": 4.99, "neighbours": 2, "J_meV": 0.12}, {"pair": "Ag–Ag", "distance_Å": 5.62, "neighbours": 2, "J_meV": 0.18}, {"pair": "Ag–Ag", "distance_Å": 5.64, "neighbours": 2, "J_meV": 0.56}, {"pair": "Ag–Ag", "distance_Å": 5.73, "neighbours": 2, "J_meV": 0.36}, {"pair": "Ag–Ag", "distance_Å": 7.45, "neighbours": 2, "J_meV": 1.49}]}, "structure": {"cell": {"a": 4.99, "b": 8.648, "c": 9.748, "beta": 91.53}, "sites": [["Ag", "4a", 0, 0.1644, 0], ["Pd", "4a", 0.0135, 0.4749, 0.7493], ["F", "4a", 0.1587, 0.3635, 0.3655], ["F", "4a", 0.1859, 0.3195, 0.8665], ["F", "4a", 0.2114, 0.0308, 0.3622], ["F", "4a", 0.3293, 0.49, 0.6359], ["F", "4a", 0.3522, 0.1274, 0.6348], ["F", "4a", 0.362, 0.1817, 0.1306]], "relaxed_in": "r²SCAN", "starting_structure": "a calculated one from the Alexandria database"}, "ground_state": {"method": "r²SCAN", "program": "dft", "energy_above_hull_meV_per_atom": 0, "magnetic_order": "ferromagnetic"}, "notes_on_the_results": {"notes": ["They are fitted to E = −Σ J e·e over pairs of unit vectors, so a positive J favours parallel spins. There are 7 couplings, out to 7.4 Å, which take in those of longer bonds. The fit misses the energies by 0.00 meV per spin, where those energies span 5.8 meV per spin. Divalent silver is like divalent copper, for which KCuF₃ came out over four times too warm, and it has hardly been tested here.", "All of one atom's couplings add up to: Ag +8.06 meV.", "In the model this order is stable against every small turn, so no spiral, canting or other order lies lower.", "The magnons are from linear spin-wave theory without anisotropy. Their stiffness is the geometric mean of three principal values that run from 47 to 180 meV Å².", "The remaining notes are on the crystal's structure and ground state.", "The crystal's relaxation began in space group P-31c with 16 atoms in the primitive cell, and didn't keep that symmetry.", "Without a U, the gap in r²SCAN of a compound with moments on an open d shell can be several times too narrow."]}, "run_times": {"this_property": ["r²SCAN single point, 15 runs (spin-polarised): from 26 s (32 atoms, 54 k-points) to 88 s (64 atoms, 24 k-points) on 16 vCPUs, summing to 12 min.", "UppASD, classical Heisenberg Monte Carlo temperature scan with the model's ground state and spin waves (4 spins and 28 couplings per cell, supercells of some thousands of spins): 26 s on 16 vCPUs (AMD EPYC).", "Together these used 3.4 vCPU-hours."]}}